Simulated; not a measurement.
{"formula": "Rb3Tb3NpS8", "space_group": "R-3m", "property": "magnetic ground state among collinear orders", "method": {"name": "r²SCAN+rVV10", "program": "our DFT code", "known_error": "On compounds of Ce, Yb and the actinides in our tests, it told rightly whether a magnet has a net moment or is an antiferromagnet in 29 of 41, and gave moments to 30 of 43 that have no magnetic order."}, "notes": ["The moments are spins alone, and a site's is that within a sphere whose radius is about 0.4 of its atom's shortest bond.", "The values with spin–orbit coupling rest on a further run, with no atom moved and the spins started along c. All the others leave it out. That run, and the one without it on the same k-points, are VASP's in r²SCAN, since our DFT code can't add it with our PAW files that hold 4f electrons in the core. VASP's hold them there too. A small change in an actinide's spin doesn't show that the coupling matters little.", "Tb is calculated as trivalent, with its 4f electrons held in the core, so their moment and levels are left out. Its PAW file is pslibrary's, regenerated with an added f projector that was set by agreement with VASP.", "A partly filled 5f shell has several states in r²SCAN, and a calculation can end in one that is up to 0.1 eV per atom above the lowest, with another gap and another ranking of the magnetic orders.", "The moments on neptunium are the spins alone, without the orbital moment, which opposes the spin and is usually as large or larger. The real moments on neptunium, and their order, may be quite different, or they may vanish.", "r²SCAN puts the filled 5f levels of neptunium too high and the empty ones too low, so the real gap may be much wider than r²SCAN's.", "The ground state's values with spin–orbit coupling are our DFT code's without it, plus the changes that VASP finds in r²SCAN, since our DFT code can't add it with our PAW files that hold 4f electrons in the core.", "The nearest spins form triangles, whose three spins can't all be opposed. So a non-collinear order, which this search leaves out, may be lower."], "caution": "Some of these results are doubtful; see the notes after them.", "structure": {"cell": {"a": 8.039, "c": 23.197}, "sites": [["Rb", "9d", 0.5, 0, 0.5], ["Tb", "9e", 0.5, 0, 0], ["Np", "3a", 0, 0, 0], ["S", "6c", 0, 0, 0.2692], ["S", "18h", 0.1638, 0.8362, 0.0635]], "relaxed_in": "r²SCAN+rVV10", "starting_structure": "a calculated one from the Alexandria database"}, "values": {"magnetic_order_without_4f_moments": "antiferromagnetic", "kind_of_order_is_decided_in_this_method": true, "net_moment_without_4f_moments_μB_per_formula_unit": 0.0, "site_moments_without_4f_moments_μB": {"Np": [2.93, -2.93]}, "with_spin_orbit": {"sizes_of_spin_moments_without_4f_moments_μB": {"Np": 2.81}}, "without_it_on_the_same_k_points": {"sizes_of_spin_moments_without_4f_moments_μB": {"Np": 2.92}}, "list_of_orders": [{"order": "the ground state's order (spins opposed in 2/3 of the Np–Np pairs at 8.04 Å and 2/3 at 9.02 Å)", "energy_meV_per_magnetic_atom": -1.3}, {"order": "spins opposed in 2/3 of the Np–Np pairs at 8.04 Å and 1/3 at 9.02 Å", "energy_meV_per_magnetic_atom": -1.2}, {"order": "parallel spins", "energy_meV_per_magnetic_atom": 0}, {"order": "spins opposed in none of the Np–Np pairs at 8.04 Å and all at 9.02 Å", "energy_meV_per_magnetic_atom": 0.1}]}, "ground_state": {"method": "r²SCAN+rVV10", "program": "our DFT code", "energy_above_hull_meV_per_atom": 20}, "notes_on_the_results": {"notes": ["By their coarse meshes of k-points, the list's energies can be several meV off.", "Spins are opposed in 2/3 of the Np–Np pairs at 8.04 Å and in 2/3 at 9.02 Å. The spins form alternating (012) layers, 6.0 Å apart. With its spins parallel, the net moment is 3.00 μB per formula unit, which counts the spin outside the spheres too. The spins lie 8.0 Å or more apart and hardly couple, so they would be paramagnetic at all but the lowest temperatures.", "This is the lowest state found from five collinear starts. The list's distances and energies, per Np, are from rougher runs with fewer k-points, on the structure relaxed from parallel spins. With the full k-points, and relaxed only where that promised a gain, this state lies 1.1 meV per Np below parallel spins. Relaxing this order promised next to no gain, so its structure is the one to which the parallel start relaxed. The list leaves out the state without moments, which lies at +1985.", "The ground state's band edges weren't searched for again with spin–orbit coupling, so its gap with that may be too wide."]}}